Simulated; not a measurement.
{"material": "amorphous Zr₀.₉Al₀.₁O₁.₆₇N₀.₁₉ on GaN", "family": "amorphous insulators on GaN and silicon carbide", "design": {"channel": "GaN", "host": "Zr", "guest": "Al", "share": 0.1, "nitrogen": 0.1}, "what": "one cell of amorphous Zr₀.₉Al₀.₁O₁.₆₇N₀.₁₉", "formula": "Al4Zr32N6O61", "method": "Quenched from the melt with the learned potential PET-MAD, which also gave the vibrations, and relaxed with its cell in r²SCAN (our DFT code). The gap with vibrations is from one snapshot, so its difference from the gap at rest is noisy. A gap is at Γ. It passes over one filled level for every 20 anions, and up to as many empty ones that are spread over fewer than ten atoms. The optical permittivity is from r²SCAN in VASP.", "check_against_measurements": {"summary": "Barriers for holes were compared with 18 photoemission values from three groups, mostly of simple oxides on GaN. A change of insulator within one group's values was 0.63 eV off, against 1.03 eV for predicting no change, but among the metal oxides alone it was hardly better than predicting no change. Barriers for electrons failed the same check (1.6 eV off, no better than no change), and oxynitrides, the interface's own dipole and the other properties are unchecked.", "properties": {"barrier for holes": {"bar": "missed, with an error in a change of 0.63 eV, where 0.5 was allowed and predicting no change gives 1.03", "least_change_taken_as_resolved": "0.65 eV"}}, "failed": {"barrier for electrons": "an error in a change of 1.63 eV, against a bar of 0.50 and 1.60 for predicting no change"}}, "known_limit": "Against 12 measured cases on GaN and SiC, ten of this method's conduction edges were within about 0.8 eV, as often high as low. MgO's was about 3 eV too low, and that of an oxide of Al and Ti 1.5 eV too high. So a change in the barrier for electrons between insulators was no better than predicting none.", "caveats": ["By our own rule, a cell is partly crystallised if its cations' strongest Bragg peak is over half a perfect crystal's. Glassy ones have 0.15 to 0.4 of it, and some lie between.", "The hybrid's gaps of these glasses can miss those of real films by about 2 eV either way. Silica's is 9.9 eV against a measured 8.9 (Afanas'ev and Stesmans, 2000), and MgO's barriers on GaN are 2.3 eV for holes and 0.1 for electrons, against a measured 1.2 and 2.8 (Supardan and colleagues, 2019)."], "quench_ps": 13.8, "partly_crystallised": false, "density_g_cm3": 5.065, "optical_permittivity_zz": 4.684, "gap_ev": {"r2scan": 3.63, "hse06": 4.571, "dielectric_dependent_pbe0": 5.013, "dielectric_dependent_pbe0_with_vibrations": 4.84}, "cations": {"Al": {"anions_around": 4.25, "median_bond_angstrom": 1.825}, "Zr": {"anions_around": 6.625, "median_bond_angstrom": 2.146}}, "largest_force_left_ev_angstrom": 0.018, "structure_from_learned_potential": {"lattice_angstrom": [[11.023, 0.0, 0.0], [0.0, 11.023, 0.0], [0.0, 0.0, 11.023]], "sites_fractional": [["O", 0.2883, 0.3505, 0.8511], ["O", 0.4051, 0.7478, 0.571], ["O", 0.6976, 0.648, 0.4471], ["Zr", 0.2734, 0.9383, 0.0501], ["O", 0.8339, 0.3867, 0.3382], ["O", 0.2235, 0.8912, 0.485], ["Zr", 0.1907, 0.3428, 0.6878], ["O", 0.6705, 0.3987, 0.8714], ["O", 0.9357, 0.0401, 0.8278], ["Zr", 0.2121, 0.2094, 0.2349], ["O", 0.29, 0.5984, 0.2615], ["O", 0.4894, 0.888, 0.3714], ["O", 0.3076, 0.3702, 0.2624], ["Al", 0.4691, 0.1146, 0.052], ["O", 0.3712, 0.7615, 0.8224], ["Zr", 0.3208, 0.7588, 0.3735], ["O", 0.63, 0.6819, 0.7015], ["Zr", 0.0797, 0.906, 0.8476], ["O", 0.4673, 0.9502, 0.0456], ["Zr", 0.4786, 0.3696, 0.8684], ["Zr", 0.5005, 0.8016, 0.1504], ["Zr", 0.0383, 0.6029, 0.6549], ["Zr", 0.2451, 0.6263, 0.8706], ["N", 0.311, 0.8205, 0.1841], ["O", 0.1721, 0.789, 0.9746], ["Zr", 0.7741, 0.7385, 0.6027], ["O", 0.5097, 0.4778, 0.5188], ["O", 0.5019, 0.6598, 0.0421], ["O", 0.4657, 0.3958, 0.0407], ["O", 0.0997, 0.0238, 0.9955], ["Zr", 0.9553, 0.3817, 0.1887], ["O", 0.4009, 0.9925, 0.6058], ["Zr", 0.3833, 0.5714, 0.6059], ["O", 0.9614, 0.0098, 0.5212], ["Zr", 0.7662, 0.9359, 0.8552], ["N", 0.4585, 0.1744, 0.8945], ["O", 0.4376, 0.544, 0.7944], ["Zr", 0.9492, 0.3537, 0.4974], ["Al", 0.79, 0.3649, 0.9735], ["O", 0.0699, 0.5259, 0.2088], ["Al", 0.6195, 0.7731, 0.3719], ["Zr", 0.4493, 0.2864, 0.5193], ["Zr", 0.1858, 0.4849, 0.3647], ["Zr", 0.935, 0.1418, 0.9989], ["O", 0.869, 0.4918, 0.0284], ["Zr", 0.036, 0.8647, 0.4256], ["N", 0.3016, 0.1288, 0.0867], ["O", 0.7169, 0.8661, 0.4607], ["Zr", 0.7735, 0.0332, 0.4975], ["Zr", 0.2614, 0.1688, 0.9009], ["Zr", 0.8962, 0.6441, 0.9217], ["Zr", 0.2999, 0.8609, 0.6801], ["O", 0.9263, 0.9002, 0.2894], ["O", 0.927, 0.819, 0.8605], ["O", 0.1494, 0.0788, 0.3405], ["O", 0.6058, 0.2888, 0.4195], ["O", 0.6969, 0.1145, 0.7818], ["O", 0.0649, 0.2472, 0.1116], ["O", 0.1091, 0.2078, 0.8012], ["O", 0.0133, 0.4086, 0.6718], ["O", 0.7211, 0.7598, 0.9414], ["N", 0.8177, 0.269, 0.106], ["O", 0.248, 0.6207, 0.4823], ["O", 0.565, 0.159, 0.163], ["O", 0.1493, 0.757, 0.7279], ["O", 0.597, 0.4464, 0.2486], ["Zr", 0.5534, 0.7216, 0.8532], ["O", 0.574, 0.9117, 0.8151], ["O", 0.9584, 0.7255, 0.0863], ["O", 0.0689, 0.3265, 0.3384], ["O", 0.5504, 0.2853, 0.6893], ["O", 0.0321, 0.5157, 0.4786], ["O", 0.0986, 0.2255, 0.5548], ["O", 0.3226, 0.2028, 0.6533], ["O", 0.1379, 0.9908, 0.6803], ["O", 0.2883, 0.9831, 0.8537], ["O", 0.1282, 0.7515, 0.3155], ["O", 0.2916, 0.3975, 0.5254], ["O", 0.2195, 0.5324, 0.7034], ["O", 0.7763, 0.4154, 0.5745], ["O", 0.4944, 0.678, 0.3039], ["Zr", 0.6882, 0.2438, 0.248], ["Zr", 0.9975, 0.1172, 0.6752], ["O", 0.866, 0.2709, 0.8636], ["O", 0.6766, 0.8085, 0.2202], ["O", 0.8697, 0.6233, 0.728], ["N", 0.3783, 0.145, 0.4121], ["Zr", 0.7369, 0.2934, 0.7207], ["O", 0.9611, 0.7418, 0.5407], ["Zr", 0.6705, 0.4674, 0.4235], ["Zr", 0.5217, 0.0796, 0.743], ["Zr", 0.4377, 0.5066, 0.1755], ["Al", 0.4792, 0.019, 0.4607], ["N", 0.8201, 0.0003, 0.0331], ["O", 0.5981, 0.0808, 0.5509], ["O", 0.0594, 0.589, 0.8668], ["O", 0.264, 0.5717, 0.0374], ["Zr", 0.8384, 0.8559, 0.1446], ["O", 0.8494, 0.1993, 0.5969], ["O", 0.7897, 0.9056, 0.6723], ["Zr", 0.1509, 0.682, 0.142], ["Zr", 0.2316, 0.0868, 0.5081], ["O", 0.7691, 0.1122, 0.3403]]}, "structure_after_r2scan": {"lattice_angstrom": [[10.954, 0.318, -0.06], [0.318, 11.29, 0.007], [-0.06, 0.007, 10.845]], "sites_fractional": [["O", 0.28, 0.3365, 0.8565], ["O", 0.3965, 0.7299, 0.5661], ["O", 0.6965, 0.6478, 0.4644], ["Zr", 0.2775, 0.9354, 0.0576], ["O", 0.8318, 0.3888, 0.3311], ["O", 0.22, 0.8881, 0.4832], ["Zr", 0.1875, 0.3349, 0.6908], ["O", 0.6588, 0.3913, 0.8652], ["O", 0.9382, 0.0433, 0.8275], ["Zr", 0.2255, 0.2043, 0.2438], ["O", 0.2856, 0.5947, 0.2743], ["O", 0.4807, 0.88, 0.3726], ["O", 0.3159, 0.3693, 0.2694], ["Al", 0.4759, 0.1009, 0.0531], ["O", 0.3849, 0.7534, 0.8188], ["Zr", 0.3159, 0.754, 0.3733], ["O", 0.6584, 0.6864, 0.7339], ["Zr", 0.0833, 0.9062, 0.8489], ["O", 0.4741, 0.9382, 0.0502], ["Zr", 0.47, 0.3584, 0.8702], ["Zr", 0.5063, 0.7887, 0.1575], ["Zr", 0.0485, 0.5977, 0.6226], ["Zr", 0.2582, 0.6287, 0.8714], ["N", 0.3159, 0.8137, 0.1884], ["O", 0.1814, 0.7969, 0.9794], ["Zr", 0.7808, 0.7452, 0.6125], ["O", 0.4954, 0.4762, 0.5077], ["O", 0.5241, 0.6659, 0.0318], ["O", 0.4628, 0.3837, 0.0452], ["O", 0.1072, 0.0288, 0.9944], ["Zr", 0.9565, 0.3838, 0.1798], ["O", 0.4026, 0.9827, 0.5985], ["Zr", 0.3665, 0.5597, 0.6062], ["O", 0.9634, 0.0092, 0.5229], ["Zr", 0.7723, 0.9512, 0.8576], ["N", 0.457, 0.1656, 0.8952], ["O", 0.4183, 0.5228, 0.7869], ["Zr", 0.9425, 0.35, 0.49], ["Al", 0.7889, 0.3733, 0.9608], ["O", 0.0737, 0.5225, 0.1989], ["Al", 0.6164, 0.7704, 0.3845], ["Zr", 0.4475, 0.2821, 0.504], ["Zr", 0.1763, 0.4828, 0.3633], ["Zr", 0.9395, 0.1486, 0.9967], ["O", 0.8641, 0.4969, 0.0142], ["Zr", 0.0317, 0.8641, 0.4221], ["N", 0.3084, 0.1211, 0.0931], ["O", 0.7012, 0.8679, 0.4752], ["Zr", 0.7778, 0.0284, 0.4822], ["Zr", 0.2588, 0.159, 0.9051], ["Zr", 0.9112, 0.6526, 0.9299], ["Zr", 0.3038, 0.8571, 0.6803], ["O", 0.8925, 0.9099, 0.3123], ["O", 0.9328, 0.8251, 0.8663], ["O", 0.1466, 0.0788, 0.337], ["O", 0.6011, 0.2955, 0.4105], ["O", 0.6944, 0.1189, 0.773], ["O", 0.0685, 0.2498, 0.106], ["O", 0.1053, 0.2061, 0.8003], ["O", 0.0149, 0.412, 0.656], ["O", 0.7295, 0.7955, 0.9688], ["N", 0.8197, 0.2799, 0.0971], ["O", 0.2124, 0.6207, 0.4949], ["O", 0.5757, 0.1518, 0.1584], ["O", 0.159, 0.7556, 0.7345], ["O", 0.6012, 0.4462, 0.2404], ["Zr", 0.5682, 0.7534, 0.8699], ["O", 0.5787, 0.9268, 0.8112], ["O", 0.9556, 0.7377, 0.0998], ["O", 0.074, 0.3268, 0.3348], ["O", 0.5384, 0.2846, 0.682], ["O", 0.0095, 0.5152, 0.4575], ["O", 0.0961, 0.2192, 0.5535], ["O", 0.3255, 0.1934, 0.6494], ["O", 0.1413, 0.9904, 0.6809], ["O", 0.2931, 0.9754, 0.8542], ["O", 0.1215, 0.7601, 0.3017], ["O", 0.2819, 0.3963, 0.5287], ["O", 0.2029, 0.5261, 0.717], ["O", 0.7678, 0.4123, 0.5692], ["O", 0.4985, 0.6702, 0.3107], ["Zr", 0.6871, 0.2529, 0.2375], ["Zr", 0.994, 0.1189, 0.6738], ["O", 0.865, 0.2742, 0.8513], ["O", 0.6768, 0.8059, 0.2335], ["O", 0.9026, 0.6317, 0.7337], ["N", 0.3686, 0.1427, 0.4011], ["Zr", 0.7269, 0.2908, 0.7119], ["O", 0.9595, 0.7453, 0.5319], ["Zr", 0.6604, 0.4758, 0.4196], ["Zr", 0.5158, 0.0863, 0.7317], ["Zr", 0.4275, 0.4952, 0.1784], ["Al", 0.4771, 0.0143, 0.4529], ["N", 0.828, 0.0141, 0.0372], ["O", 0.5915, 0.088, 0.5344], ["O", 0.0835, 0.6018, 0.9374], ["O", 0.2974, 0.5801, 0.0447], ["Zr", 0.8269, 0.8655, 0.1456], ["O", 0.8452, 0.1982, 0.5871], ["O", 0.7993, 0.9087, 0.6747], ["Zr", 0.1491, 0.6762, 0.1335], ["Zr", 0.2273, 0.0794, 0.507], ["O", 0.7758, 0.1285, 0.3384]]}, "run_times": ["r²SCAN and HSE06 on the channel's crystal in our DFT code (4 atoms): 11 s on 16 vCPUs (Intel Xeon).", "melt, quench and vibrations of the glass with PET-MAD, 6 runs (103 atoms): 1,138 to 2,050 s each on 4 vCPUs (AMD EPYC, Intel Xeon).", "r²SCAN relaxation of the glass in our DFT code, 6 runs (103 atoms): 181 to 484 s each on 16 vCPUs (AMD EPYC, Intel Xeon).", "levels of the glass in our DFT code, once with HSE06 and twice with dielectric-dependent PBE0, 6 runs (103 atoms): 314 to 489 s each on 16 vCPUs (Intel Xeon).", "melt and quench of the insulator on the channel with PET-MAD, 10 runs (285 atoms): 748 to 1,606 s each on 16 vCPUs (AMD EPYC, Intel Xeon).", "r²SCAN relaxation of the stack in our DFT code, 10 runs (375 atoms): 506 to 958 s each on 16 vCPUs (Intel Xeon)."]}